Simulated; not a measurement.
{"formula": "MgCrAu6", "space_group": "P4/mmm", "property": "Bader charges", "method": {"name": "r²SCAN, with Bader's analysis of the density", "program": "our DFT code", "known_error": "In our tests on over 100 crystals, our DFT code's and VASP's mean charges of an element differed by 0.01 e in the median, and by about 0.3 e at most, in perchlorates, where our DFT code's match a calculation with all the electrons."}, "notes": ["Sites are numbered by element in the order of the structure's list, and are given only where an element's atoms differ by 0.05 e or more.", "A Bader charge is not an oxidation state: in a salt it's usually smaller, and in an alloy it also counts how the atoms share the space.", "Our own script averages the atoms' charges, and gives any maximum of the density on a bond between two like atoms of a non-metal or metalloid to those atoms.", "Electrons between the atoms, as in an electride, count as an atom's unless the density has a maximum there.", "The values leave out spin–orbit coupling.", "The remaining notes are on the crystal's structure and ground state.", "r²SCAN puts the magnetic metals Cr, Fe and Co too low in energy beside many of their compounds, so one that has been made can seem unstable, most of all where that element is among its competing phases.", "r²SCAN can give a metal moments that are too large, or that the real one lacks, and can choose the wrong order."], "caution": "The crystal's structure or ground state is in some doubt; see the notes after the results.", "structure": {"cell": {"a": 4.093, "c": 8.215}, "sites": [["Mg", "1a", 0, 0, 0], ["Cr", "1b", 0, 0, 0.5], ["Au", "1c", 0.5, 0.5, 0], ["Au", "1d", 0.5, 0.5, 0.5], ["Au", "4i", 0, 0.5, 0.2509]], "relaxed_in": "r²SCAN", "starting_structure": "a calculated one from the Alexandria database"}, "values": {"mean_charges_e": {"Mg": 1.65, "Cr": 0.99, "Au": -0.44}, "charges_of_unlike_sites_e": {"Au1": -0.54, "Au2": -0.34, "Au3": -0.44}, "mean_basin_volumes_Å3": {"Mg": 5.6, "Cr": 11.5, "Au": 20.1}}, "ground_state": {"method": "r²SCAN", "program": "our DFT code", "energy_above_hull_meV_per_atom": 33, "magnetic_order": "ferromagnetic", "kind_of_order_is_decided_in_this_method": false}, "notes_on_the_results": {"notes": ["The remaining notes are on the crystal's structure and ground state.", "The magnetic order is undecided, since the lowest states are too close to rank with confidence."]}, "run_times": {"this_property": ["Our DFT code, r²SCAN single point with Bader charges (8 atoms, 720 k-points, spin-polarised): 78 s on 4 vCPUs (AMD EPYC)."]}}